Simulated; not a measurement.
{"what": "The passage of one H atom through graphene with a single C vacancy.", "series": ["Non-metal atoms through graphene with a single C vacancy (the atom changes)", "H atoms through openings in graphene (the opening changes)"], "method": "Plane-wave PAW DFT in VASP 6.6.1, with Gaussian smearing of 0.05 eV, and a correction of the energy for the cell's dipole. Structures, and every value that names no other method, are from r²SCAN+rVV10 on a shifted 2×2 k-mesh, at its own lattice constant. Structures, paths and vibrations are on quicker settings (450 eV, coarser grids and softer datasets), and the values under energies are single points at 500 eV. At each minimum and top the next lower total moment was tried too. So was the next higher, if the free guest and the empty sheet have that much, if moments were opposed, or if the gap for turning a spin was under 1.2 eV. Where a low-lying state had two or more unpaired electrons on separate atoms, one start with those opposed was tried as well. The values of HSE06+D3(BJ), rev-vdW-DF2, RPBE+D3(0) are single points at those structures, from r²SCAN+rVV10's lowest spin state and any of another total within 0.4 eV, and not their own minima or saddles. D3 is added by the library dftd3, with no three-body term. Each value under energies includes the change that r²SCAN+rVV10 gave on a shifted 4×4 k-mesh. The periodic cell is neutral, with one guest, and the sheet free-standing, with no substrate or field. Spin is collinear, with no spin–orbit coupling. Energies are static, with no zero-point or thermal terms, except where they say so.", "search": "The learned potential PET-MAD-S 1.6 proposed the structures: it dropped the atom on up to ten spots of each face (or of one, where they're alike) and put it at 16 random places in the sheet, all within 2.3 Å of the defect's middle, and relaxed 1 way through, of which 1 had its minima relaxed in DFT. The minima and tops given here were then relaxed in r²SCAN+rVV10, with every atom free and the cell fixed, by our own optimiser. A hop's images were roughly relaxed across it, each with a spring to its proposed place, and its saddle was then converged with no spring. A saddle's order was tested only in the guest's own vibrations. The atom was also dropped into the widest channel in r²SCAN+rVV10 itself, and straight over the potential's best landing if that lay within the sheet and no other drop had reached it. The potential disfavours an unbonded atom, so DFT also tried it in the widest straight channel, which promised no lower way. The path is the lowest over all those hops, which may be joined through copies by symmetry. Hops that looked far lower than the highest weren't climbed. No path was tried on which the atom stays behind in place of one of the sheet's, or carries one away, so a lower route may exist.", "lab_check": "This kind missed its only measured barrier: r²SCAN+rVV10 gives 4.2 eV for H through flat graphene, four times the 1.0 eV that one lab infers for it (Sun et al., arXiv:1912.09220), perhaps of another process. H's binding to graphene is within 3% of a value inferred from its lifetime on graphite, and Si's bond in graphene's vacancy within 4% of its imaged length. Six of seven observed sites or moments are right. The exception is H on h-BN, which is seen on B in a thin film, and here rests unbonded. Nothing is checked for the chalcogenides, or for a barrier at a defect.", "known_errors": "The search can miss a lower path or minimum. Two random cases that were searched again, harder and from another seed, gave the same within 1 meV, which is too few to say how often. The cell's size is still untested for atoms. The other functionals are at the main one's lattice constant, so part of their spread is strain. In graphene and h-BN, RPBE gains about 0.8 eV for each Å by which the sheet's bonds lengthen in all, which can be most of a low barrier, and rev-vdW-DF2 a third of that. ", "definitions": "A minimum counts if the guest has pulled none of the sheet's atoms from its place and lies within 3.1 Å of the defect's axis, or else only where no other was found. A landing is the lowest such one that an atom dropped from that side relaxed into, which can lie within the sheet, or any lower one on the paths at over 0.5 Å from the middle on that side, if the way from there has the same top. A barrier is the path's top over that landing, so it leaves out the energy to get away again afterwards. The binding energy is the free atom's and the empty sheet's, less that of the deepest minimum that counts, which needn't lie on the path. A height is over the sheet's middle plane, as that lies about the atom. ", "empty_sheet": {"cell": "C71", "lattice_constant_A": 2.456, "faces_are_alike": true, "widest_straight_channel_radius_to_the_nuclei_A": 1.4, "buckling_A": 0.0, "cell_moment_muB": {"r²SCAN+rVV10": 2.0, "HSE06+D3(BJ)": 2.0, "rev-vdW-DF2": 1.85, "RPBE+D3(0)": 1.96}, "about": "It was relaxed from the lowest form that an earlier search, in our DFT code, had found from starts near the plain cut. One whose atoms have hopped to other sites could be lower.", "largest_move_as_the_opening_relaxed_A": 0.2}, "free_atom_moment_muB": {"r²SCAN+rVV10": 1.0, "HSE06+D3(BJ)": 1.0, "rev-vdW-DF2": 1.0, "RPBE+D3(0)": 1.0}, "outcome": "In r²SCAN+rVV10 the top lies 3.7 eV under the free atom, so the barrier and any rate are only those of moving between two bound sites, and not of getting free. In r²SCAN+rVV10 the opening holds the atom 3.4 eV more tightly than the perfect sheet's face does, so getting away costs more than passing.", "energies": {"barrier_from_above_eV": {"r²SCAN+rVV10": 0.53, "HSE06+D3(BJ)": 0.46, "rev-vdW-DF2": 0.62, "RPBE+D3(0)": 0.78}, "binding_energy_eV": {"r²SCAN+rVV10": 4.23, "HSE06+D3(BJ)": 4.28, "rev-vdW-DF2": 4.47, "RPBE+D3(0)": 4.4}, "top_over_the_free_atom_eV": {"r²SCAN+rVV10": -3.7, "HSE06+D3(BJ)": -3.83, "rev-vdW-DF2": -3.85, "RPBE+D3(0)": -3.61}, "deepest_minimum_over_half_a_molecule_of_H₂_eV": {"r²SCAN+rVV10": -1.91, "HSE06+D3(BJ)": -2.02, "rev-vdW-DF2": -2.05, "RPBE+D3(0)": -2.11}, "top_over_half_a_molecule_of_H₂_eV": {"r²SCAN+rVV10": -1.37, "HSE06+D3(BJ)": -1.57, "rev-vdW-DF2": -1.43, "RPBE+D3(0)": -1.33}, "deepest_minimum_over_an_adatom_on_the_perfect_sheet_eV": {"r²SCAN+rVV10": -3.38, "HSE06+D3(BJ)": -3.51, "rev-vdW-DF2": -3.53, "RPBE+D3(0)": -3.57}, "top_over_an_adatom_on_the_perfect_sheet_eV": {"r²SCAN+rVV10": -2.85, "HSE06+D3(BJ)": -3.05, "rev-vdW-DF2": -2.9, "RPBE+D3(0)": -2.78}}, "agreement": {"barrier_from_above": "The 4 functionals span 0.32 eV (60% of r²SCAN+rVV10's value), and agree on the sign.", "binding_energy": "The 4 functionals span 0.24 eV (6% of r²SCAN+rVV10's value), and agree on the sign.", "top_over_the_free_atom": "The 4 functionals span 0.24 eV (6% of r²SCAN+rVV10's value), and agree on the sign.", "note": "At the top the sheet's bonds are 0.42 Å shorter in all than at the landing. By a fit across our cases, that alone raises RPBE+D3(0)'s value by about 0.3 eV, as the sheet isn't at its own lattice constant, so the spread here isn't that of the fully relaxed methods."}, "the_guest's_vibrations_per_cm": {"about": "Harmonic, and negative where imaginary. The sheet is held still, so the top's lowest, which is taken as the one along the path, can be real. Those under about 100, or 200 for H, are within the noise.", "at_the_landing_from_above": [895, 1248, 3137], "at_the_top": [315, 1417, 3496]}, "what_zero_point_energy_would_add_to_the_barrier_eV": -0.02, "rates": {"about": "Passages a second of an atom at the upper landing, by harmonic transition-state theory with no tunnelling: the prefactor times exp(−barrier/kT). The prefactor has only the guest's own vibrations and zero-point energy, with the sheet held still and soft or imaginary modes taken as at least 50 cm⁻¹, so it's rough, by a factor of ten or more. It leaves out getting away on the far side, and the atom's leaving, pairing or etching the sheet by easier ways.", "at_25_C": {"log10_of_the_prefactor_per_s": 13.2, "log10_of_the_rate_per_s": {"r²SCAN+rVV10": 4.2, "HSE06+D3(BJ)": 5.4, "rev-vdW-DF2": 2.7, "RPBE+D3(0)": 0.0}, "spread_in_decades": 5.4}, "at_400_C": {"log10_of_the_prefactor_per_s": 13.2, "log10_of_the_rate_per_s": {"r²SCAN+rVV10": 9.3, "HSE06+D3(BJ)": 9.8, "rev-vdW-DF2": 8.6, "RPBE+D3(0)": 7.4}, "spread_in_decades": 2.4}}, "landing_from_above": {"height_A": 1.02, "nearest_neighbours_A": {"C": [1.07]}, "moment_in_the_guest's_paw_sphere_muB": 0.0, "guest_bader_charge_e": 0.08, "largest_move_of_a_sheet_atom_A": 0.77, "cell_moment_muB": {"r²SCAN+rVV10": 1.0, "HSE06+D3(BJ)": 1.0, "rev-vdW-DF2": 0.83, "RPBE+D3(0)": 0.96}}, "top_of_the_path": {"height_A": 0.0, "nearest_neighbours_A": {"C": [1.04]}, "moment_in_the_guest's_paw_sphere_muB": 0.0, "guest_bader_charge_e": 0.17, "largest_move_of_a_sheet_atom_A": 0.07, "cell_moment_muB": {"r²SCAN+rVV10": 1.0, "HSE06+D3(BJ)": 1.0, "rev-vdW-DF2": 0.0, "RPBE+D3(0)": 0.0}, "about_the_moments": "On the finer k-mesh r²SCAN+rVV10 gives the cell 0.75 μB, so these moments come partly from the coarser one.", "energy_of_deforming_the_sheet_alone_eV": 0.18}, "held_in_the_widest_channel": {"about": "In r²SCAN+rVV10 on the quicker settings, with the atom held at the height at which that is narrowest, and all else roughly relaxed on a spring. It needn't be a minimum or a saddle.", "over_the_free_atom_eV": -3.45}, "path": {"about": "From above to below, in r²SCAN+rVV10 on the quicker settings and the coarser mesh. Energies count from the landing from above, and the images' include the smearing's entropy. Images are only roughly relaxed, on springs, and can lie a few per cent over a saddle. Of two humps in a hop that mirror each other only one was climbed.", "steps": [{"minimum_eV": 0.0, "height_A": 1.02, "nearest_neighbours_A": {"C": [1.07]}}, {"hop": "climbed", "top_eV": 0.55, "images_height_A": [1.02, 0.61, -0.0, -0.61, -1.02], "images_eV": [0.0, 0.19, 0.55, 0.19, 0.0], "images_cell_moment_muB": [1.0, 1.0, 1.0, 1.0, 1.0]}, {"minimum_eV": 0.0, "height_A": -1.02, "nearest_neighbours_A": {"C": [1.07]}}], "crosses_this_far_from_the_axis_A": 0.6, "higher_paths_tops_eV": [1.14]}, "structures": {"about": "Cartesian positions in Å, from r²SCAN+rVV10, of the guest and then of 24 of the sheet's atoms about its way.", "cell": [[14.737, 0.0, 0.0], [-7.368, 12.762, 0.0], [0.0, 0.0, 14.0]], "empty": ["C 1.19 -0.51 0.00", "C -1.14 1.99 0.00", "C 0.15 1.28 0.00", "C -1.18 3.46 0.00", "C 1.15 -1.98 0.00", "C 2.40 -2.75 0.00", "C 2.46 0.05 0.00", "C 3.68 -0.68 0.00", "C 1.28 2.10 0.00", "C 2.53 1.46 0.00", "C 0.02 4.22 0.00", "C 1.25 3.53 0.00", "C 3.66 -2.09 0.00", "C 3.73 2.15 0.00", "C -3.73 -0.74 0.00", "C -3.72 -2.15 0.00", "C -2.50 -2.86 0.00", "C -2.50 -0.04 0.00", "C -1.37 -0.79 0.00", "C -3.65 2.10 0.00", "C -2.43 1.38 0.00", "C 0.00 -4.21 0.00", "C -1.28 -2.15 0.00", "C -0.02 -2.80 0.00"], "landing_from_above": ["H -0.58 -0.34 1.26", "C 1.18 -0.48 -0.03", "C -1.12 1.96 0.09", "C 0.18 1.26 -0.03", "C -1.17 3.44 0.01", "C 1.13 -1.95 0.09", "C 2.39 -2.73 0.01", "C 2.47 0.06 -0.13", "C 3.68 -0.68 -0.13", "C 1.29 2.11 -0.13", "C 2.54 1.47 -0.18", "C 0.02 4.21 -0.07", "C 1.25 3.53 -0.13", "C 3.65 -2.09 -0.07", "C 3.74 2.16 -0.19", "C -3.73 -0.74 0.19", "C -3.73 -2.16 0.14", "C -2.51 -2.86 0.19", "C -2.52 -0.06 0.43", "C -1.40 -0.81 0.77", "C -3.64 2.09 0.13", "C -2.42 1.35 0.25", "C -0.01 -4.20 0.13", "C -1.31 -2.15 0.43", "C -0.04 -2.78 0.25"], "top_of_the_path": ["H -0.52 -0.30 0.00", "C 1.25 -0.49 0.00", "C -1.13 1.98 0.00", "C 0.20 1.33 0.00", "C -1.17 3.45 0.00", "C 1.15 -1.96 0.00", "C 2.40 -2.74 0.00", "C 2.50 0.07 0.00", "C 3.70 -0.68 0.00", "C 1.31 2.13 0.00", "C 2.56 1.48 0.00", "C 0.02 4.21 0.00", "C 1.27 3.55 0.00", "C 3.66 -2.09 0.00", "C 3.75 2.17 0.00", "C -3.77 -0.75 0.00", "C -3.75 -2.17 0.00", "C -2.53 -2.89 0.00", "C -2.55 -0.07 0.00", "C -1.42 -0.82 0.00", "C -3.65 2.09 0.00", "C -2.43 1.35 0.00", "C -0.01 -4.20 0.00", "C -1.33 -2.18 0.00", "C -0.04 -2.78 0.00"]}, "run_times": ["r²SCAN+rVV10 relaxations of the perfect sheet's unit in VASP, at eight lattice constants (2 atoms): 292 s on 8 vCPUs (AMD EPYC).", "r²SCAN+rVV10 relaxation in VASP, with any trials of other spin states, 5 runs (71 to 72 atoms): 1,912 to 10,787 s each on 16 vCPUs (AMD EPYC).", "a search for resting places and paths, by the learned potential PET-MAD-S 1.6 (72 atoms): 260 s on 8 vCPUs (AMD EPYC).", "r²SCAN+rVV10 relaxation of one image across its path, in VASP, 20 runs (72 atoms): 924 to 6,207 s each on 16 vCPUs (AMD EPYC, Intel Xeon).", "r²SCAN+rVV10 search for the lowest crossing of two spin states, in VASP (72 atoms): 15,084 s on 16 vCPUs (AMD EPYC).", "r²SCAN+rVV10 search for a saddle in VASP, which didn't settle (72 atoms): 11,293 s on 16 vCPUs (AMD EPYC).", "r²SCAN+rVV10 search for a saddle in VASP, with the guest's vibrations and any trials of other spin states there, 2 runs (72 atoms): 2,486 to 3,655 s each on 16 vCPUs (AMD EPYC).", "single points in VASP, with any trials of other spin states, by r²SCAN+rVV10, rev-vdW-DF2, RPBE+D3(0), 3 runs (71 to 72 atoms): 8,721 to 10,283 s each on 16 vCPUs (AMD EPYC, Intel Xeon).", "single points in VASP, with any trials of other spin states, by r²SCAN+rVV10, HSE06+D3(BJ), 3 runs (71 to 72 atoms): 3,562 to 5,513 s each on 32 vCPUs (AMD EPYC, Intel Xeon).", "single points in VASP, with any trials of other spin states, by r²SCAN+rVV10 (71 atoms): 1,746 s on 16 vCPUs (Intel Xeon).", "the guest's vibrations by finite differences, in r²SCAN+rVV10, in VASP (72 atoms): 1,057 s on 16 vCPUs (Intel Xeon).", "single points in VASP, with any trials of other spin states, by r²SCAN+rVV10, rev-vdW-DF2, RPBE+D3(0), 2 runs (1 to 2 atoms): 145 to 283 s each on 8 vCPUs (AMD EPYC, Intel Xeon).", "single points in VASP, with any trials of other spin states, by r²SCAN+rVV10, HSE06+D3(BJ), 2 runs (1 to 2 atoms): 103 to 165 s each on 8 vCPUs (AMD EPYC, Intel Xeon).", "single points in VASP, with any trials of other spin states, by r²SCAN+rVV10 (1 atoms): 94 s on 8 vCPUs (AMD EPYC).", "r²SCAN+rVV10 relaxation in VASP, with any trials of other spin states (2 atoms): 126 s on 8 vCPUs (AMD EPYC)."]}